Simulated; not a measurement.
{"formula": "KNiF3", "space_group": "Pm-3m", "property": "relaxed structure and ground state", "method": {"name": "optB86b-vdW", "program": "VASP 6.6.1", "in_general": "The crystal is relaxed with density functional theory in VASP, a plane-wave PAW code, using optB86b-vdW, a nonlocal van der Waals functional, with spin. DFT starts from a learned potential's guess (PET-MAD or PET-OMat) where that lies near the starting structure, and from the starting structure too where the guess goes far. A few collinear magnetic orders are tried wherever a moment survives, and the relaxation keeps the starting symmetry unless such an order lowers it. All this is at 0 K, for perfectly ordered crystals, without zero-point energy, spin–orbit coupling or a Hubbard U. VASP gives the energies, forces and stresses, and our own optimiser moves the atoms and the cell, with the stress corrected for the finite cutoff.", "caveats": ["This functional's exchange is a GGA's, which makes a magnetic insulator's gap far too narrow, or closes it. In our test rev-vdW-DF2 gave NiCl₂ 1.0 eV, where HSE06 gave 4.2."]}, "notes": ["This functional's exchange is a GGA's, which makes a magnetic insulator's gap far too narrow, or closes it. In our test rev-vdW-DF2 gave NiCl₂ 1.0 eV, where HSE06 gave 4.2."], "structure": {"cell": {"a": 4.006}, "sites": [["K", "1a", 0, 0, 0], ["Ni", "1b", 0.5, 0.5, 0.5], ["F", "3c", 0, 0.5, 0.5]], "relaxed_in": "optB86b-vdW", "starting_structure": "a measured one from the Crystallography Open Database", "before_relaxation": {"space_group": "Pm-3m", "cell": {"a": 4}, "sites": [["K", "1a", 0, 0, 0], ["Ni", "1b", 0.5, 0.5, 0.5], ["F", "3c", 0, 0.5, 0.5]]}}, "values": {"volume_Å3_per_atom": 12.86, "density_g_per_cm3": 4.0, "formation_energy_eV_per_atom": -2.335, "band_gap_eV": 1.45, "least_direct_gap_eV": 1.47, "magnetic_order": "antiferromagnetic", "net_spin_moment_μB_per_formula_unit": 0.0, "largest_atomic_spin_moment_μB": 1.52}, "measured": ["Measured at an unlisted temperature: a = 4.000 Å (Wyckoff, The Structure of Crystals, second edition, 1931; COD 5910032). Cells that old were often given in kX units, and so may be 0.2% too short. The relaxed volume is 0.5% larger."], "notes_on_the_results": {"notes": ["Relaxed KNiF₃: space group Pm-3m, 5 atoms in the primitive cell, 12.86 Å³ per atom, 4.00 g/cm³", "Neighbours: K has 12 F at 2.83 Å [KF₁₂ cuboctahedron]. Ni has 6 F at 2.00 Å [NiF₆ octahedron]. F has 2 Ni at 2.00 Å (180° apart) and 4 K at 2.83 Å. The shortest K–Ni distance is 3.47 Å.", "Formation energy: −2.335 eV per atom, from bcc K (space group Im-3m), ferromagnetic fcc Ni (space group Fm-3m) and F₂ molecules.", "Magnetism: antiferromagnetic, with no net moment. Spins are opposed in all of the Ni–Ni pairs at 4.01 Å and in none at 5.67 Å. The spins form alternating (111) layers, 2.3 Å apart. The pairs that F bridges at over 140° are Ni–F–Ni at 4.01 Å (180°), all opposed. The moments within atomic spheres, whose radii are about 0.4 of each atom's shortest bond and so grow with it, are Ni ±1.52 μB.", "This is the lowest state found from five collinear starts. On the structure relaxed from parallel spins, rougher runs with fewer k-points give the states these energies in meV per Ni, by the share of Ni–Ni pairs that are opposed: this order (all at 4.03 Å), −218; 2/3 at 4.03 Å, −153; 1/3 at 4.03 Å, −79; parallel, 0. With each relaxed and with the full k-points, this state lies 219 meV per Ni below parallel spins. The list leaves out the state without moments, which lies at +383.", "Band gap (optB86b-vdW): 1.45 eV, indirect. The least direct gap is 1.47 eV. That is in the zone of the magnetic cell, which is twice as large as the crystal's primitive cell and folds its bands."]}, "run_times": {"this_calculation": ["VASP, optB86b-vdW single point, 9 runs: from 14 s (5 atoms, 128 k-points, light settings) to 96 s (10 atoms, 6×6×6 k-mesh, spin-polarised) on 16 vCPUs, summing to 6.1 min.", "The learned potential PET-OMat, finite-difference Hessian to precondition DFT's relaxation, 2 runs: 9 s (10 atoms) and 10 s (5 atoms) on 4 vCPUs (AMD EPYC).", "VASP, optB86b-vdW relaxation, 2 runs (spin-polarised, 3 steps): 66 s (5 atoms, 128 k-points) and 2.0 min (10 atoms, 4×4×4 k-mesh) on 16 vCPUs (Intel Xeon).", "VASP, optB86b-vdW single point with band energies (10 atoms, 6×6×6 k-mesh, bands at 38 k-points, spin-polarised): 2.6 min on 16 vCPUs (AMD EPYC).", "Together these used 3.2 vCPU-hours."]}}